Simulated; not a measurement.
{"formula": "V", "space_group": "Fddd", "property": "orbital make-up of the electronic states", "method": {"name": "r²SCAN, with Löwdin's projections of the states", "program": "our DFT code", "known_error": "In our tests on 61 crystals, our DFT code and VASP agreed within 0.05 eV on a centre and 1 point on a share nine times in ten, but another choice of orbitals often changes a share by 10 to 60% of itself, and typically moves a centre by 0.1 eV, or by 0.3 for an early metal's d and 0.7 for a metal's p."}, "notes": ["Our DFT code projects the states on free atoms' orbitals, made orthogonal by Löwdin's method, and our own script averages over energy, so counts and shares are approximate.", "A shell's centre is the mean energy of the middle 80% of its filled states, over all its element's atoms, and its marks are the means around their 10% and 90% points. Its count includes its share of the bonds, so a formally empty shell has one too.", "Energies are from the Fermi level, and states are counted down to −17 eV. A shell may have gaps between its marks, so its centre is a mean and needn't be a level. Weight in a distant band can pull a mark far out, and the centre too.", "Densities of states are of both spins, and are converged to about 5%, except beside narrow peaks and in dips. Those at the Fermi level are averaged over about 0.1 eV, so beside a steep edge they take in its tail.", "The rest of the states lies in shells that aren't named, such as most elements' outer s, or in no orbital, as between the atoms. Most metals' empty p shells aren't projected on, so their neighbours' counts and shares take in part of that weight."], "values": {"filled_shells": {"V 3d": {"electrons_per_atom": 4.0, "centre_eV": -1.51, "lower_mark_eV": -3.0, "upper_mark_eV": -0.3}}, "states_at_the_fermi_level_per_eV_per_atom": 1.21, "mean_states_per_eV_per_atom_in_ranges_from_the_fermi_level": {"−1.5 to 0 eV": 1.52, "−0.3 to 0 eV": 1.38, "0 to 0.3 eV": 1.11, "0 to 1.5 eV": 0.95}, "shares_at_the_fermi_level_percent": {"V 3d": 88, "the rest": 12}, "states_at_the_fermi_level_per_eV_per_atom_of_its_element": {"V 3d": 1.07}}, "structure": {"origin_choice": 2, "cell": {"a": 2.414, "b": 4.984, "c": 8.924}, "sites": [["V", "8a", 0.125, 0.125, 0.125]], "relaxed_in": "r²SCAN", "starting_structure": "a calculated one from the Alexandria database"}, "ground_state": {"method": "r²SCAN", "program": "our DFT code", "energy_above_hull_meV_per_atom": 96, "magnetic_order": "none"}, "notes_on_the_results": {"notes": ["Within 1.5 eV of the Fermi level the density of states, per eV and atom and averaged over about 0.1 eV, is highest (1.77) at −0.80 eV. Within 1.5 eV of the Fermi level it is lowest (0.69) at +1.15 eV.", "The remaining notes are on the crystal's structure and ground state.", "The crystal lies 96 meV per atom above another structure of this formula, a measured one (COD 4302557) in space group Im-3m."]}, "run_times": {"this_property": ["Our DFT code, r²SCAN single point with density of states (2 atoms, 17×17×17 k-mesh, 31×31×31 k-mesh for the density of states): 13 s on 16 vCPUs (Intel Xeon)."]}}